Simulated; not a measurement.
{"material": "amorphous Dy₀.₇Ta₀.₃O₁.₃₁N₀.₃₃ on 4H-SiC", "family": "amorphous insulators on GaN and silicon carbide", "design": {"channel": "4H-SiC", "host": "Dy", "guest": "Ta", "share": 0.3, "nitrogen": 0.2}, "what": "one periodic stack of amorphous Dy₀.₇Ta₀.₃O₁.₃₁N₀.₃₃ and 4H-SiC(0001), with two interfaces", "formula": "Dy25Ta11C120H24N14O56Si120", "method": "Quenched from the melt with the learned potential PET-MAD, and partly relaxed in r²SCAN (our DFT code) with the channel's inner planes held. The barriers use this stack's line-up, HSE06 edges for the channel, and dielectric-dependent PBE0 edges for the vibrating glass. The channel is two mirrored halves, whose backs are capped with hydrogen and face each other across a gap.", "check_against_measurements": {"summary": "Barriers for holes were compared with 18 photoemission values from three groups, mostly of simple oxides on GaN. A change of insulator within one group's values was 0.63 eV off, against 1.03 eV for predicting no change, but among the metal oxides alone it was hardly better than predicting no change. Barriers for electrons failed the same check (1.6 eV off, no better than no change), and oxynitrides, the interface's own dipole and the other properties are unchecked.", "properties": {"barrier for holes": {"bar": "missed, with an error in a change of 0.63 eV, where 0.5 was allowed and predicting no change gives 1.03", "least_change_taken_as_resolved": "0.65 eV"}}, "failed": {"barrier for electrons": "an error in a change of 1.63 eV, against a bar of 0.50 and 1.60 for predicting no change"}}, "known_limit": "Against 12 measured cases on GaN and SiC, ten of this method's conduction edges were within about 0.8 eV, as often high as low. MgO's was about 3 eV too low, and that of an oxide of Al and Ti 1.5 eV too high. So a change in the barrier for electrons between insulators was no better than predicting none. Where our DFT code holds a lanthanide's 4f shell in the core, it uses pslibrary's PAW files with an added f projector. That projector was set by agreement with VASP, so a repeat in VASP isn't wholly independent.", "caveats": ["The learned potential treated Dy as Y. DFT has Dy with its 4f shell in the core, so the edges leave out any 4f levels.", "By our own rule, a cell is partly crystallised if its cations' strongest Bragg peak is over half a perfect crystal's. Glassy ones have 0.15 to 0.4 of it, and some lie between.", "The hybrid's gaps of these glasses can miss those of real films by about 2 eV either way. Silica's is 9.9 eV against a measured 8.9 (Afanas'ev and Stesmans, 2000), and MgO's barriers on GaN are 2.3 eV for holes and 0.1 for electrons, against a measured 1.2 and 2.8 (Supardan and colleagues, 2019)."], "quench_ps": 13.8, "partly_crystallised": false, "strongest_bragg_peak_of_the_cations": 0.256, "barriers_ev": {"electrons": 0.075, "holes": 1.424}, "r2scan_gap_at_one_k_point_ev": 1.209, "largest_force_left_ev_angstrom": 0.142, "structure_from_learned_potential": {"lattice_angstrom": [[9.228, 5.328, 0.0], [-9.228, 5.328, 0.0], [0.0, 0.0, 44.941]], "sites_fractional": [["Si", 0.999, 0.498, 0.6076], ["Si", 0.1706, 0.8363, 0.604], ["Si", 0.0064, 0.0003, 0.6103], ["Si", 0.1673, 0.328, 0.61], ["Si", 0.3342, 0.6733, 0.6136], ["Si", 0.3353, 0.1669, 0.6099], ["Si", 0.5005, 0.5015, 0.6118], ["Si", 0.6727, 0.839, 0.614], ["Si", 0.5045, 0.003, 0.6116], ["Si", 0.6648, 0.3353, 0.6105], ["Si", 0.8372, 0.6651, 0.6093], ["Si", 0.833, 0.1738, 0.6097], ["C", 0.1677, 0.6662, 0.5952], ["C", 0.3385, 0.0025, 0.5953], ["C", 0.169, 0.1653, 0.5951], ["C", 0.3334, 0.5024, 0.5979], ["C", 0.5034, 0.8346, 0.5975], ["C", 0.5, 0.3361, 0.596], ["C", 0.6694, 0.6692, 0.5977], ["C", 0.8375, 0.0047, 0.5975], ["C", 0.6664, 0.1696, 0.5957], ["C", 0.8332, 0.4987, 0.5948], ["C", 0.0006, 0.8335, 0.5947], ["C", 0.0029, 0.3336, 0.5953], ["Si", 0.1674, 0.6665, 0.5533], ["Si", 0.3348, 0.0007, 0.5534], ["Si", 0.1669, 0.1667, 0.5537], ["Si", 0.3337, 0.5009, 0.555], ["Si", 0.501, 0.8332, 0.5552], ["Si", 0.5, 0.3343, 0.5542], ["Si", 0.6664, 0.6672, 0.5549], ["Si", 0.8334, 0.0006, 0.5548], ["Si", 0.6664, 0.1669, 0.5541], ["Si", 0.8326, 0.4993, 0.5534], ["Si", 0.9997, 0.8334, 0.553], ["Si", 0.0004, 0.3329, 0.5536], ["C", 0.1667, 0.5, 0.5399], ["C", 0.3333, 0.8333, 0.5399], ["C", 0.1667, 1.0, 0.5399], ["C", 0.3333, 0.3333, 0.5399], ["C", 0.5, 0.6667, 0.5399], ["C", 0.5, 0.1667, 0.5399], ["C", 0.6667, 0.5, 0.5399], ["C", 0.8333, 0.8333, 0.5399], ["C", 0.6667, 1.0, 0.5399], ["C", 0.8333, 0.3333, 0.5399], ["C", 0.0, 0.6667, 0.5399], ["C", 0.0, 0.1667, 0.5399], ["Si", 0.1667, 0.5, 0.4977], ["Si", 0.3333, 0.8333, 0.4977], ["Si", 0.1667, 1.0, 0.4977], ["Si", 0.3333, 0.3333, 0.4977], ["Si", 0.5, 0.6667, 0.4977], ["Si", 0.5, 0.1667, 0.4977], ["Si", 0.6667, 0.5, 0.4977], ["Si", 0.8333, 0.8333, 0.4977], ["Si", 0.6667, 1.0, 0.4977], ["Si", 0.8333, 0.3333, 0.4977], ["Si", 0.0, 0.6667, 0.4977], ["Si", 0.0, 0.1667, 0.4977], ["C", 0.1667, 0.6667, 0.4837], ["C", 0.3333, 0.0, 0.4837], ["C", 0.1667, 0.1667, 0.4837], ["C", 0.3333, 0.5, 0.4837], ["C", 0.5, 0.8333, 0.4837], ["C", 0.5, 0.3333, 0.4837], ["C", 0.6667, 0.6667, 0.4837], ["C", 0.8333, 0.0, 0.4837], ["C", 0.6667, 0.1667, 0.4837], ["C", 0.8333, 0.5, 0.4837], ["C", 0.0, 0.8333, 0.4837], ["C", 0.0, 0.3333, 0.4837], ["Si", 0.1667, 0.6667, 0.4417], ["Si", 0.3333, 0.0, 0.4417], ["Si", 0.1667, 0.1667, 0.4417], ["Si", 0.3333, 0.5, 0.4417], ["Si", 0.5, 0.8333, 0.4417], ["Si", 0.5, 0.3333, 0.4417], ["Si", 0.6667, 0.6667, 0.4417], ["Si", 0.8333, 0.0, 0.4417], ["Si", 0.6667, 0.1667, 0.4417], ["Si", 0.8333, 0.5, 0.4417], ["Si", 0.0, 0.8333, 0.4417], ["Si", 0.0, 0.3333, 0.4417], ["C", 1.0, 0.5, 0.4278], ["C", 0.1667, 0.8333, 0.4278], ["C", 0.0, 0.0, 0.4278], ["C", 0.1667, 0.3333, 0.4278], ["C", 0.3333, 0.6667, 0.4278], ["C", 0.3333, 0.1667, 0.4278], ["C", 0.5, 0.5, 0.4278], ["C", 0.6667, 0.8333, 0.4278], ["C", 0.5, 1.0, 0.4278], ["C", 0.6667, 0.3333, 0.4278], ["C", 0.8333, 0.6667, 0.4278], ["C", 0.8333, 0.1667, 0.4278], ["Si", 1.0, 0.5, 0.3857], ["Si", 0.1667, 0.8333, 0.3857], ["Si", 0.0, 0.0, 0.3857], ["Si", 0.1667, 0.3333, 0.3857], ["Si", 0.3333, 0.6667, 0.3857], ["Si", 0.3333, 0.1667, 0.3857], ["Si", 0.5, 0.5, 0.3857], ["Si", 0.6667, 0.8333, 0.3857], ["Si", 0.5, 1.0, 0.3857], ["Si", 0.6667, 0.3333, 0.3857], ["Si", 0.8333, 0.6667, 0.3857], ["Si", 0.8333, 0.1667, 0.3857], ["C", 0.1667, 0.6667, 0.3716], ["C", 0.3333, 0.0, 0.3716], ["C", 0.1667, 0.1667, 0.3716], ["C", 0.3333, 0.5, 0.3716], ["C", 0.5, 0.8333, 0.3716], ["C", 0.5, 0.3333, 0.3716], ["C", 0.6667, 0.6667, 0.3716], ["C", 0.8333, 0.0, 0.3716], ["C", 0.6667, 0.1667, 0.3716], ["C", 0.8333, 0.5, 0.3716], ["C", 0.0, 0.8333, 0.3716], ["C", 0.0, 0.3333, 0.3716], ["H", 0.1667, 0.6667, 0.3478], ["H", 0.3333, 0.0, 0.3478], ["H", 0.1667, 0.1667, 0.3478], ["H", 0.3333, 0.5, 0.3478], ["H", 0.5, 0.8333, 0.3478], ["H", 0.5, 0.3333, 0.3478], ["H", 0.6667, 0.6667, 0.3478], ["H", 0.8333, 0.0, 0.3478], ["H", 0.6667, 0.1667, 0.3478], ["H", 0.8333, 0.5, 0.3478], ["H", 0.0, 0.8333, 0.3478], ["H", 0.0, 0.3333, 0.3478], ["Si", 0.9987, 0.5064, 0.0015], ["Si", 0.1722, 0.8416, 1.0], ["Si", 0.0031, 0.0017, 0.9987], ["Si", 0.1636, 0.3361, 0.9995], ["Si", 0.3295, 0.6647, 0.9997], ["Si", 0.3347, 0.1735, 0.0001], ["Si", 0.4948, 0.4981, 0.0005], ["Si", 0.6672, 0.8364, 0.9961], ["Si", 0.5064, 0.0088, 0.0013], ["Si", 0.6676, 0.3385, 0.9994], ["Si", 0.8323, 0.6694, 0.0003], ["Si", 0.8319, 0.1707, 0.9991], ["C", 0.1674, 0.6721, 0.014], ["C", 0.3361, 0.0068, 0.0138], ["C", 0.1667, 0.1702, 0.0134], ["C", 0.3305, 0.5002, 0.0143], ["C", 0.4995, 0.8345, 0.0127], ["C", 0.5003, 0.3359, 0.0142], ["C", 0.6636, 0.6682, 0.0127], ["C", 0.8343, 0.0024, 0.0123], ["C", 0.6703, 0.1737, 0.0148], ["C", 0.8326, 0.5038, 0.0145], ["C", 0.0021, 0.8358, 0.0136], ["C", 0.9989, 0.3375, 0.0136], ["Si", 0.1669, 0.6679, 0.0561], ["Si", 0.3336, 0.0013, 0.0561], ["Si", 0.1665, 0.1673, 0.0557], ["Si", 0.3329, 0.4999, 0.0561], ["Si", 0.5005, 0.8333, 0.0552], ["Si", 0.5, 0.3336, 0.0561], ["Si", 0.6659, 0.6673, 0.0553], ["Si", 0.8331, 0.0, 0.055], ["Si", 0.6677, 0.168, 0.0562], ["Si", 0.8329, 0.5004, 0.0562], ["Si", 0.0004, 0.8338, 0.0558], ["Si", 0.9996, 0.3336, 0.0559], ["C", 0.1667, 0.5, 0.0699], ["C", 0.3333, 0.8333, 0.0699], ["C", 0.1667, 1.0, 0.0699], ["C", 0.3333, 0.3333, 0.0699], ["C", 0.5, 0.6667, 0.0699], ["C", 0.5, 0.1667, 0.0699], ["C", 0.6667, 0.5, 0.0699], ["C", 0.8333, 0.8333, 0.0699], ["C", 0.6667, 1.0, 0.0699], ["C", 0.8333, 0.3333, 0.0699], ["C", 0.0, 0.6667, 0.0699], ["C", 0.0, 0.1667, 0.0699], ["Si", 0.1667, 0.5, 0.1121], ["Si", 0.3333, 0.8333, 0.1121], ["Si", 0.1667, 1.0, 0.1121], ["Si", 0.3333, 0.3333, 0.1121], ["Si", 0.5, 0.6667, 0.1121], ["Si", 0.5, 0.1667, 0.1121], ["Si", 0.6667, 0.5, 0.1121], ["Si", 0.8333, 0.8333, 0.1121], ["Si", 0.6667, 1.0, 0.1121], ["Si", 0.8333, 0.3333, 0.1121], ["Si", 0.0, 0.6667, 0.1121], ["Si", 0.0, 0.1667, 0.1121], ["C", 0.1667, 0.6667, 0.1261], ["C", 0.3333, 0.0, 0.1261], ["C", 0.1667, 0.1667, 0.1261], ["C", 0.3333, 0.5, 0.1261], ["C", 0.5, 0.8333, 0.1261], ["C", 0.5, 0.3333, 0.1261], ["C", 0.6667, 0.6667, 0.1261], ["C", 0.8333, 0.0, 0.1261], ["C", 0.6667, 0.1667, 0.1261], ["C", 0.8333, 0.5, 0.1261], ["C", 0.0, 0.8333, 0.1261], ["C", 0.0, 0.3333, 0.1261], ["Si", 0.1667, 0.6667, 0.1681], ["Si", 0.3333, 0.0, 0.1681], ["Si", 0.1667, 0.1667, 0.1681], ["Si", 0.3333, 0.5, 0.1681], ["Si", 0.5, 0.8333, 0.1681], ["Si", 0.5, 0.3333, 0.1681], ["Si", 0.6667, 0.6667, 0.1681], ["Si", 0.8333, 0.0, 0.1681], ["Si", 0.6667, 0.1667, 0.1681], ["Si", 0.8333, 0.5, 0.1681], ["Si", 0.0, 0.8333, 0.1681], ["Si", 0.0, 0.3333, 0.1681], ["C", 1.0, 0.5, 0.182], ["C", 0.1667, 0.8333, 0.182], ["C", 0.0, 0.0, 0.182], ["C", 0.1667, 0.3333, 0.182], ["C", 0.3333, 0.6667, 0.182], ["C", 0.3333, 0.1667, 0.182], ["C", 0.5, 0.5, 0.182], ["C", 0.6667, 0.8333, 0.182], ["C", 0.5, 1.0, 0.182], ["C", 0.6667, 0.3333, 0.182], ["C", 0.8333, 0.6667, 0.182], ["C", 0.8333, 0.1667, 0.182], ["Si", 1.0, 0.5, 0.2241], ["Si", 0.1667, 0.8333, 0.2241], ["Si", 0.0, 0.0, 0.2241], ["Si", 0.1667, 0.3333, 0.2241], ["Si", 0.3333, 0.6667, 0.2241], ["Si", 0.3333, 0.1667, 0.2241], ["Si", 0.5, 0.5, 0.2241], ["Si", 0.6667, 0.8333, 0.2241], ["Si", 0.5, 1.0, 0.2241], ["Si", 0.6667, 0.3333, 0.2241], ["Si", 0.8333, 0.6667, 0.2241], ["Si", 0.8333, 0.1667, 0.2241], ["C", 0.1667, 0.6667, 0.2381], ["C", 0.3333, 0.0, 0.2381], ["C", 0.1667, 0.1667, 0.2381], ["C", 0.3333, 0.5, 0.2381], ["C", 0.5, 0.8333, 0.2381], ["C", 0.5, 0.3333, 0.2381], ["C", 0.6667, 0.6667, 0.2381], ["C", 0.8333, 0.0, 0.2381], ["C", 0.6667, 0.1667, 0.2381], ["C", 0.8333, 0.5, 0.2381], ["C", 0.0, 0.8333, 0.2381], ["C", 0.0, 0.3333, 0.2381], ["H", 0.1667, 0.6667, 0.2619], ["H", 0.3333, 0.0, 0.2619], ["H", 0.1667, 0.1667, 0.2619], ["H", 0.3333, 0.5, 0.2619], ["H", 0.5, 0.8333, 0.2619], ["H", 0.5, 0.3333, 0.2619], ["H", 0.6667, 0.6667, 0.2619], ["H", 0.8333, 0.0, 0.2619], ["H", 0.6667, 0.1667, 0.2619], ["H", 0.8333, 0.5, 0.2619], ["H", 0.0, 0.8333, 0.2619], ["H", 0.0, 0.3333, 0.2619], ["O", 0.0165, 0.9902, 0.6462], ["O", 0.004, 0.5206, 0.9643], ["N", 0.2925, 0.1903, 0.9051], ["Ta", 0.1914, 0.3978, 0.8122], ["O", 0.8849, 0.6573, 0.8239], ["O", 0.882, 0.1006, 0.7619], ["Dy", 0.7928, 0.5356, 0.8671], ["O", 0.97, 0.0768, 0.8881], ["O", 0.4424, 0.7899, 0.8489], ["Dy", 0.8709, 0.0312, 0.9346], ["Ta", 0.6245, 0.8848, 0.8679], ["Ta", 0.6388, 0.4186, 0.7481], ["O", 0.5855, 0.7345, 0.7106], ["O", 0.3842, 0.1773, 0.8462], ["Dy", 0.0971, 0.233, 0.7351], ["O", 0.2309, 0.8932, 0.7002], ["O", 0.1147, 0.9528, 0.8234], ["O", 0.8295, 0.1764, 0.9625], ["O", 0.1791, 0.5461, 0.831], ["Dy", 0.6929, 0.6583, 0.6774], ["O", 0.2164, 0.1341, 0.7123], ["O", 0.9993, 0.4988, 0.6442], ["O", 0.1778, 0.6233, 0.9113], ["O", 0.6274, 0.5957, 0.757], ["N", 0.7316, 0.2035, 0.7882], ["Ta", 0.4562, 0.3365, 0.8738], ["Dy", 0.9053, 0.2287, 0.8704], ["O", 0.8318, 0.6686, 0.964], ["Dy", 0.134, 0.0496, 0.868], ["O", 0.5877, 0.4894, 0.8475], ["O", 0.4811, 0.2312, 0.7567], ["N", 0.4481, 0.4744, 0.9046], ["O", 0.16, 0.3082, 0.6464], ["O", 0.5017, 0.5002, 0.6488], ["O", 0.5945, 0.4371, 0.7062], ["N", 0.1528, 0.4153, 0.7692], ["Dy", 0.0999, 0.5778, 0.7438], ["Ta", 0.3145, 0.341, 0.9336], ["Dy", 0.4595, 0.8366, 0.9374], ["Dy", 0.6597, 0.2036, 0.9294], ["N", 0.6665, 0.8364, 0.9575], ["N", 0.4273, 0.0142, 0.9138], ["N", 0.3148, 0.6847, 0.6514], ["O", 0.5089, 0.0094, 0.6471], ["O", 0.3331, 0.1837, 0.9626], ["N", 0.6231, 0.0507, 0.7217], ["O", 0.4132, 0.5664, 0.7981], ["Ta", 0.0874, 0.9282, 0.7178], ["O", 0.7102, 0.0644, 0.8431], ["O", 0.9362, 0.9864, 0.7164], ["Dy", 0.8919, 0.445, 0.8042], ["O", 0.8267, 0.665, 0.9049], ["O", 0.475, 0.4776, 0.9635], ["O", 0.7077, 0.0389, 0.9009], ["Dy", 0.6464, 0.6395, 0.933], ["O", 0.2849, 0.4188, 0.7092], ["Dy", 0.1785, 0.4791, 0.6743], ["Dy", 0.6527, 0.6448, 0.8084], ["O", 0.05, 0.5614, 0.6971], ["O", 0.6686, 0.346, 0.6464], ["O", 0.6676, 0.3449, 0.9636], ["Ta", 0.0188, 0.8064, 0.7971], ["N", 0.8096, 0.405, 0.7402], ["Ta", 0.0882, 0.4488, 0.9344], ["O", 0.29, 0.3721, 0.848], ["Dy", 0.3598, 0.7545, 0.8012], ["O", 0.5205, 0.0258, 0.9655], ["O", 0.1209, 0.8959, 0.9038], ["O", 0.9356, 0.7536, 0.7007], ["N", 0.1601, 0.3425, 0.9608], ["O", 0.8365, 0.1969, 0.6462], ["Dy", 0.3958, 0.9712, 0.7432], ["O", 0.8612, 0.393, 0.8493], ["N", 0.3384, 0.7367, 0.7482], ["O", 0.1881, 0.8592, 0.9625], ["Dy", 0.3834, 0.3037, 0.6803], ["N", 0.9951, 0.2257, 0.8203], ["Ta", 0.7974, 0.0845, 0.8033], ["Dy", 0.7375, 0.8629, 0.746], ["O", 0.6753, 0.4323, 0.7931], ["O", 0.0154, 0.9994, 0.9626], ["Dy", 0.5055, 0.8569, 0.6783], ["O", 0.1725, 0.3734, 0.9055], ["Dy", 0.4083, 0.573, 0.7453], ["Ta", 0.7881, 0.2032, 0.7403], ["O", 0.3117, 0.6488, 0.9635], ["O", 0.529, 0.7472, 0.9003], ["Dy", 0.8941, 0.0599, 0.6713], ["O", 0.6527, 0.8797, 0.7916], ["N", 0.9361, 0.2581, 0.7084], ["O", 0.9096, 0.3486, 0.9134], ["O", 0.3357, 0.161, 0.6453], ["Dy", 0.0817, 0.729, 0.6656], ["Dy", 0.5136, 0.1909, 0.806], ["Dy", 0.003, 0.701, 0.933], ["O", 0.8584, 0.6657, 0.6454], ["Dy", 0.3206, 0.5677, 0.8768], ["O", 0.7192, 0.8028, 0.85], ["Dy", 0.8256, 0.3644, 0.6776], ["Ta", 0.2774, 0.0241, 0.9297], ["N", 0.687, 0.8499, 0.6525], ["O", 0.4045, 0.9723, 0.7915], ["O", 0.0818, 0.6668, 0.7875], ["O", 0.8654, 0.8168, 0.7801], ["O", 0.1315, 0.9056, 0.7571], ["O", 0.6172, 0.3341, 0.8911]]}, "structure_after_r2scan": {"lattice_angstrom": [[9.228, 5.328, 0.0], [-9.228, 5.328, 0.0], [0.0, 0.0, 44.941]], "sites_fractional": [["Si", 0.994, 0.4932, 0.6075], ["Si", 0.1693, 0.8347, 0.5998], ["Si", 0.0042, 0.9995, 0.6104], ["Si", 0.168, 0.3264, 0.6094], ["Si", 0.3317, 0.6705, 0.6131], ["Si", 0.3332, 0.163, 0.6097], ["Si", 0.4966, 0.4965, 0.6113], ["Si", 0.6683, 0.8325, 0.6139], ["Si", 0.505, 0.0003, 0.6118], ["Si", 0.663, 0.3327, 0.6108], ["Si", 0.8327, 0.6609, 0.6093], ["Si", 0.8328, 0.1698, 0.61], ["C", 0.1641, 0.6639, 0.5956], ["C", 0.338, 0.9995, 0.5953], ["C", 0.1675, 0.1626, 0.595], ["C", 0.3318, 0.5011, 0.5974], ["C", 0.5013, 0.8319, 0.5975], ["C", 0.4978, 0.3322, 0.596], ["C", 0.6664, 0.665, 0.5975], ["C", 0.8346, 0.0002, 0.5977], ["C", 0.6662, 0.1675, 0.5961], ["C", 0.8306, 0.4963, 0.5947], ["C", 0.9993, 0.8314, 0.5953], ["C", 0.0021, 0.3311, 0.5954], ["Si", 0.1666, 0.6657, 0.5527], ["Si", 0.3354, 0.0008, 0.5528], ["Si", 0.1667, 0.1665, 0.5536], ["Si", 0.3339, 0.5008, 0.5548], ["Si", 0.5011, 0.8327, 0.5551], ["Si", 0.4996, 0.3337, 0.5542], ["Si", 0.6656, 0.666, 0.5548], ["Si", 0.833, 0.0002, 0.5549], ["Si", 0.6666, 0.1666, 0.5543], ["Si", 0.8315, 0.4983, 0.5535], ["Si", 0.9991, 0.8331, 0.5526], ["Si", 0.9999, 0.3322, 0.5536], ["C", 0.1667, 0.5, 0.5399], ["C", 0.3333, 0.8333, 0.5399], ["C", 0.1667, 1.0, 0.5399], ["C", 0.3333, 0.3333, 0.5399], ["C", 0.5, 0.6667, 0.5399], ["C", 0.5, 0.1667, 0.5399], ["C", 0.6667, 0.5, 0.5399], ["C", 0.8333, 0.8333, 0.5399], ["C", 0.6667, 1.0, 0.5399], ["C", 0.8333, 0.3333, 0.5399], ["C", 0.0, 0.6667, 0.5399], ["C", 0.0, 0.1667, 0.5399], ["Si", 0.1667, 0.5, 0.4977], ["Si", 0.3333, 0.8333, 0.4977], ["Si", 0.1667, 1.0, 0.4977], ["Si", 0.3333, 0.3333, 0.4977], ["Si", 0.5, 0.6667, 0.4977], ["Si", 0.5, 0.1667, 0.4977], ["Si", 0.6667, 0.5, 0.4977], ["Si", 0.8333, 0.8333, 0.4977], ["Si", 0.6667, 1.0, 0.4977], ["Si", 0.8333, 0.3333, 0.4977], ["Si", 0.0, 0.6667, 0.4977], ["Si", 0.0, 0.1667, 0.4977], ["C", 0.1667, 0.6667, 0.4837], ["C", 0.3333, 0.0, 0.4837], ["C", 0.1667, 0.1667, 0.4837], ["C", 0.3333, 0.5, 0.4837], ["C", 0.5, 0.8333, 0.4837], ["C", 0.5, 0.3333, 0.4837], ["C", 0.6667, 0.6667, 0.4837], ["C", 0.8333, 0.0, 0.4837], ["C", 0.6667, 0.1667, 0.4837], ["C", 0.8333, 0.5, 0.4837], ["C", 0.0, 0.8333, 0.4837], ["C", 0.0, 0.3333, 0.4837], ["Si", 0.1667, 0.6667, 0.4417], ["Si", 0.3333, 0.0, 0.4417], ["Si", 0.1667, 0.1667, 0.4417], ["Si", 0.3333, 0.5, 0.4417], ["Si", 0.5, 0.8333, 0.4417], ["Si", 0.5, 0.3333, 0.4417], ["Si", 0.6667, 0.6667, 0.4417], ["Si", 0.8333, 0.0, 0.4417], ["Si", 0.6667, 0.1667, 0.4417], ["Si", 0.8333, 0.5, 0.4417], ["Si", 0.0, 0.8333, 0.4417], ["Si", 0.0, 0.3333, 0.4417], ["C", 1.0, 0.5, 0.4278], ["C", 0.1667, 0.8333, 0.4278], ["C", 0.0, 0.0, 0.4278], ["C", 0.1667, 0.3333, 0.4278], ["C", 0.3333, 0.6667, 0.4278], ["C", 0.3333, 0.1667, 0.4278], ["C", 0.5, 0.5, 0.4278], ["C", 0.6667, 0.8333, 0.4278], ["C", 0.5, 1.0, 0.4278], ["C", 0.6667, 0.3333, 0.4278], ["C", 0.8333, 0.6667, 0.4278], ["C", 0.8333, 0.1667, 0.4278], ["Si", 1.0, 0.5, 0.3857], ["Si", 0.1667, 0.8333, 0.3857], ["Si", 0.0, 0.0, 0.3857], ["Si", 0.1667, 0.3333, 0.3857], ["Si", 0.3333, 0.6667, 0.3857], ["Si", 0.3333, 0.1667, 0.3857], ["Si", 0.5, 0.5, 0.3857], ["Si", 0.6667, 0.8333, 0.3857], ["Si", 0.5, 1.0, 0.3857], ["Si", 0.6667, 0.3333, 0.3857], ["Si", 0.8333, 0.6667, 0.3857], ["Si", 0.8333, 0.1667, 0.3857], ["C", 0.1667, 0.6667, 0.3716], ["C", 0.3333, 0.0, 0.3716], ["C", 0.1667, 0.1667, 0.3716], ["C", 0.3333, 0.5, 0.3716], ["C", 0.5, 0.8333, 0.3716], ["C", 0.5, 0.3333, 0.3716], ["C", 0.6667, 0.6667, 0.3716], ["C", 0.8333, 0.0, 0.3716], ["C", 0.6667, 0.1667, 0.3716], ["C", 0.8333, 0.5, 0.3716], ["C", 0.0, 0.8333, 0.3716], ["C", 0.0, 0.3333, 0.3716], ["H", 0.1667, 0.6667, 0.3478], ["H", 0.3333, 0.0, 0.3478], ["H", 0.1667, 0.1667, 0.3478], ["H", 0.3333, 0.5, 0.3478], ["H", 0.5, 0.8333, 0.3478], ["H", 0.5, 0.3333, 0.3478], ["H", 0.6667, 0.6667, 0.3478], ["H", 0.8333, 0.0, 0.3478], ["H", 0.6667, 0.1667, 0.3478], ["H", 0.8333, 0.5, 0.3478], ["H", 0.0, 0.8333, 0.3478], ["H", 0.0, 0.3333, 0.3478], ["Si", 0.9984, 0.5026, 0.0022], ["Si", 0.1681, 0.8357, 0.0003], ["Si", 0.0034, 0.0007, 0.9987], ["Si", 0.1644, 0.3353, 0.0006], ["Si", 0.3313, 0.6657, 0.0002], ["Si", 0.3335, 0.1691, 0.0003], ["Si", 0.492, 0.4934, 0.0006], ["Si", 0.6665, 0.8328, 0.9965], ["Si", 0.5077, 0.0064, 0.0013], ["Si", 0.6673, 0.336, 0.9992], ["Si", 0.8313, 0.6668, 0.0004], ["Si", 0.8361, 0.1713, 0.9993], ["C", 0.1664, 0.669, 0.0143], ["C", 0.3354, 0.0027, 0.0133], ["C", 0.1671, 0.1683, 0.0137], ["C", 0.3312, 0.4999, 0.0147], ["C", 0.501, 0.8343, 0.0133], ["C", 0.4995, 0.3323, 0.0141], ["C", 0.6624, 0.6646, 0.0127], ["C", 0.8344, 0.0011, 0.012], ["C", 0.6718, 0.1723, 0.0144], ["C", 0.832, 0.5015, 0.0144], ["C", 0.0004, 0.8341, 0.0137], ["C", 0.9994, 0.3356, 0.0145], ["Si", 0.1666, 0.6674, 0.0562], ["Si", 0.3335, 0.0005, 0.0559], ["Si", 0.1666, 0.1669, 0.0558], ["Si", 0.333, 0.4999, 0.0562], ["Si", 0.5008, 0.8333, 0.0554], ["Si", 0.4999, 0.3329, 0.056], ["Si", 0.6654, 0.6664, 0.0553], ["Si", 0.833, 0.9998, 0.0549], ["Si", 0.6682, 0.168, 0.056], ["Si", 0.8327, 0.4999, 0.0562], ["Si", 0.9999, 0.8334, 0.0558], ["Si", 0.9996, 0.3333, 0.0563], ["C", 0.1667, 0.5, 0.0699], ["C", 0.3333, 0.8333, 0.0699], ["C", 0.1667, 1.0, 0.0699], ["C", 0.3333, 0.3333, 0.0699], ["C", 0.5, 0.6667, 0.0699], ["C", 0.5, 0.1667, 0.0699], ["C", 0.6667, 0.5, 0.0699], ["C", 0.8333, 0.8333, 0.0699], ["C", 0.6667, 1.0, 0.0699], ["C", 0.8333, 0.3333, 0.0699], ["C", 0.0, 0.6667, 0.0699], ["C", 0.0, 0.1667, 0.0699], ["Si", 0.1667, 0.5, 0.1121], ["Si", 0.3333, 0.8333, 0.1121], ["Si", 0.1667, 1.0, 0.1121], ["Si", 0.3333, 0.3333, 0.1121], ["Si", 0.5, 0.6667, 0.1121], ["Si", 0.5, 0.1667, 0.1121], ["Si", 0.6667, 0.5, 0.1121], ["Si", 0.8333, 0.8333, 0.1121], ["Si", 0.6667, 1.0, 0.1121], ["Si", 0.8333, 0.3333, 0.1121], ["Si", 0.0, 0.6667, 0.1121], ["Si", 0.0, 0.1667, 0.1121], ["C", 0.1667, 0.6667, 0.1261], ["C", 0.3333, 0.0, 0.1261], ["C", 0.1667, 0.1667, 0.1261], ["C", 0.3333, 0.5, 0.1261], ["C", 0.5, 0.8333, 0.1261], ["C", 0.5, 0.3333, 0.1261], ["C", 0.6667, 0.6667, 0.1261], ["C", 0.8333, 0.0, 0.1261], ["C", 0.6667, 0.1667, 0.1261], ["C", 0.8333, 0.5, 0.1261], ["C", 0.0, 0.8333, 0.1261], ["C", 0.0, 0.3333, 0.1261], ["Si", 0.1667, 0.6667, 0.1681], ["Si", 0.3333, 0.0, 0.1681], ["Si", 0.1667, 0.1667, 0.1681], ["Si", 0.3333, 0.5, 0.1681], ["Si", 0.5, 0.8333, 0.1681], ["Si", 0.5, 0.3333, 0.1681], ["Si", 0.6667, 0.6667, 0.1681], ["Si", 0.8333, 0.0, 0.1681], ["Si", 0.6667, 0.1667, 0.1681], ["Si", 0.8333, 0.5, 0.1681], ["Si", 0.0, 0.8333, 0.1681], ["Si", 0.0, 0.3333, 0.1681], ["C", 1.0, 0.5, 0.182], ["C", 0.1667, 0.8333, 0.182], ["C", 0.0, 0.0, 0.182], ["C", 0.1667, 0.3333, 0.182], ["C", 0.3333, 0.6667, 0.182], ["C", 0.3333, 0.1667, 0.182], ["C", 0.5, 0.5, 0.182], ["C", 0.6667, 0.8333, 0.182], ["C", 0.5, 1.0, 0.182], ["C", 0.6667, 0.3333, 0.182], ["C", 0.8333, 0.6667, 0.182], ["C", 0.8333, 0.1667, 0.182], ["Si", 1.0, 0.5, 0.2241], ["Si", 0.1667, 0.8333, 0.2241], ["Si", 0.0, 0.0, 0.2241], ["Si", 0.1667, 0.3333, 0.2241], ["Si", 0.3333, 0.6667, 0.2241], ["Si", 0.3333, 0.1667, 0.2241], ["Si", 0.5, 0.5, 0.2241], ["Si", 0.6667, 0.8333, 0.2241], ["Si", 0.5, 1.0, 0.2241], ["Si", 0.6667, 0.3333, 0.2241], ["Si", 0.8333, 0.6667, 0.2241], ["Si", 0.8333, 0.1667, 0.2241], ["C", 0.1667, 0.6667, 0.2381], ["C", 0.3333, 0.0, 0.2381], ["C", 0.1667, 0.1667, 0.2381], ["C", 0.3333, 0.5, 0.2381], ["C", 0.5, 0.8333, 0.2381], ["C", 0.5, 0.3333, 0.2381], ["C", 0.6667, 0.6667, 0.2381], ["C", 0.8333, 0.0, 0.2381], ["C", 0.6667, 0.1667, 0.2381], ["C", 0.8333, 0.5, 0.2381], ["C", 0.0, 0.8333, 0.2381], ["C", 0.0, 0.3333, 0.2381], ["H", 0.1667, 0.6667, 0.2619], ["H", 0.3333, 0.0, 0.2619], ["H", 0.1667, 0.1667, 0.2619], ["H", 0.3333, 0.5, 0.2619], ["H", 0.5, 0.8333, 0.2619], ["H", 0.5, 0.3333, 0.2619], ["H", 0.6667, 0.6667, 0.2619], ["H", 0.8333, 0.0, 0.2619], ["H", 0.6667, 0.1667, 0.2619], ["H", 0.8333, 0.5, 0.2619], ["H", 0.0, 0.8333, 0.2619], ["H", 0.0, 0.3333, 0.2619], ["O", 0.0109, 0.988, 0.6464], ["O", 0.9971, 0.5052, 0.9651], ["N", 0.262, 0.1649, 0.9052], ["Ta", 0.173, 0.3879, 0.8119], ["O", 0.8534, 0.6212, 0.8235], ["O", 0.852, 0.0716, 0.7623], ["Dy", 0.7579, 0.5036, 0.8671], ["O", 0.9338, 0.0342, 0.8861], ["O", 0.4207, 0.7579, 0.8516], ["Dy", 0.8584, 0.0139, 0.9347], ["Ta", 0.6068, 0.8522, 0.8691], ["Ta", 0.5995, 0.3865, 0.7472], ["O", 0.5594, 0.7081, 0.7095], ["O", 0.3394, 0.15, 0.8453], ["Dy", 0.0642, 0.203, 0.7354], ["O", 0.2072, 0.8689, 0.7022], ["O", 0.0906, 0.9017, 0.8254], ["O", 0.8516, 0.1875, 0.9619], ["O", 0.1479, 0.5371, 0.8249], ["Dy", 0.6717, 0.635, 0.6776], ["O", 0.1767, 0.1078, 0.7087], ["O", 0.9918, 0.4913, 0.644], ["O", 0.1319, 0.5736, 0.9125], ["O", 0.6076, 0.5776, 0.7574], ["N", 0.7068, 0.1826, 0.7876], ["Ta", 0.4178, 0.3086, 0.8734], ["Dy", 0.8792, 0.1979, 0.8705], ["O", 0.8279, 0.6639, 0.9641], ["Dy", 0.1058, 0.007, 0.8686], ["O", 0.5543, 0.4484, 0.8451], ["O", 0.4389, 0.2036, 0.7576], ["N", 0.4214, 0.451, 0.9049], ["O", 0.1699, 0.3093, 0.6459], ["O", 0.49, 0.4891, 0.6481], ["O", 0.5331, 0.4169, 0.7084], ["N", 0.1341, 0.3852, 0.7686], ["Dy", 0.0882, 0.5467, 0.7438], ["Ta", 0.295, 0.3199, 0.9346], ["Dy", 0.4645, 0.8348, 0.9376], ["Dy", 0.6332, 0.19, 0.9284], ["N", 0.666, 0.8292, 0.9579], ["N", 0.4029, 0.9938, 0.9148], ["N", 0.3048, 0.6798, 0.6506], ["O", 0.5099, 0.0035, 0.6474], ["O", 0.3279, 0.1728, 0.9623], ["N", 0.5904, 0.004, 0.7236], ["O", 0.3888, 0.5358, 0.7983], ["Ta", 0.0602, 0.9049, 0.7185], ["O", 0.6899, 0.0296, 0.8433], ["O", 0.9007, 0.9501, 0.7176], ["Dy", 0.8725, 0.4173, 0.8058], ["O", 0.8042, 0.6254, 0.9062], ["O", 0.4648, 0.4648, 0.9639], ["O", 0.679, 0.0073, 0.9018], ["Dy", 0.6336, 0.6221, 0.9339], ["O", 0.2426, 0.397, 0.709], ["Dy", 0.1667, 0.4741, 0.6723], ["Dy", 0.6289, 0.612, 0.8084], ["O", 0.0298, 0.5405, 0.6972], ["O", 0.6675, 0.3451, 0.6467], ["O", 0.6653, 0.3388, 0.9632], ["Ta", 0.9839, 0.774, 0.7966], ["N", 0.7477, 0.3532, 0.7316], ["Ta", 0.0401, 0.3953, 0.9356], ["O", 0.2622, 0.3642, 0.8496], ["Dy", 0.3741, 0.7475, 0.8021], ["O", 0.5306, 0.0239, 0.9656], ["O", 0.0974, 0.8688, 0.9052], ["O", 0.9149, 0.7276, 0.7007], ["N", 0.1567, 0.3394, 0.9621], ["O", 0.8395, 0.188, 0.6465], ["Dy", 0.3653, 0.9381, 0.7438], ["O", 0.8288, 0.3619, 0.8504], ["N", 0.3199, 0.7092, 0.7498], ["O", 0.1728, 0.8434, 0.963], ["Dy", 0.3424, 0.2873, 0.6782], ["N", 0.9668, 0.2176, 0.8195], ["Ta", 0.7769, 0.0673, 0.8031], ["Dy", 0.702, 0.8348, 0.7469], ["O", 0.6506, 0.4041, 0.7906], ["O", 0.0156, 0.0015, 0.9624], ["Dy", 0.4945, 0.8429, 0.6783], ["O", 0.1353, 0.3326, 0.9066], ["Dy", 0.3864, 0.5403, 0.7441], ["Ta", 0.7498, 0.1694, 0.7397], ["O", 0.3227, 0.6593, 0.9644], ["O", 0.5117, 0.7189, 0.902], ["Dy", 0.8727, 0.0336, 0.6723], ["O", 0.6175, 0.8531, 0.7924], ["N", 0.9009, 0.2214, 0.709], ["O", 0.8678, 0.3089, 0.9117], ["O", 0.3311, 0.1473, 0.6449], ["Dy", 0.0612, 0.7109, 0.667], ["Dy", 0.4832, 0.1712, 0.806], ["Dy", 0.9896, 0.672, 0.933], ["O", 0.8505, 0.6626, 0.6453], ["Dy", 0.2916, 0.5452, 0.8813], ["O", 0.6921, 0.7603, 0.851], ["Dy", 0.8155, 0.3451, 0.6784], ["Ta", 0.2541, 0.0037, 0.9307], ["N", 0.6745, 0.8335, 0.6526], ["O", 0.3841, 0.9513, 0.7918], ["O", 0.0135, 0.6227, 0.7797], ["O", 0.8356, 0.8014, 0.7832], ["O", 0.1044, 0.8934, 0.7583], ["O", 0.5788, 0.3044, 0.8905]]}, "definitions": "The barrier for holes is the channel's valence edge less the insulator's, and that for electrons is the insulator's conduction edge less the channel's. By our own rule, the glass's valence edge passes over one filled level for every 20 anions, which in oxides usually puts it 0.2 to 0.7 eV under the highest, and with nitrogen can put it further. Its conduction edge passes over up to as many empty levels that are spread over fewer than ten atoms.", "run_times": ["r²SCAN and HSE06 on the channel's crystal in our DFT code (8 atoms): 8 s on 16 vCPUs (Intel Xeon).", "melt, quench and vibrations of the glass with PET-MAD, 6 runs (98 atoms): 1,190 to 1,310 s each on 4 vCPUs (Intel Xeon).", "r²SCAN relaxation of the glass in our DFT code, 6 runs (98 atoms): 149 to 1,296 s each on 16 vCPUs (Intel Xeon).", "levels of the glass in our DFT code, once with HSE06 and twice with dielectric-dependent PBE0, 6 runs (98 atoms): 346 to 467 s each on 16 vCPUs (Intel Xeon).", "melt and quench of the insulator on the channel with PET-MAD, 10 runs (274 atoms): 552 to 1,794 s each on 16 vCPUs (AMD EPYC, Intel Xeon).", "r²SCAN relaxation of the stack in our DFT code, 10 runs (370 atoms): 168 to 828 s each on 16 vCPUs (Intel Xeon)."]}